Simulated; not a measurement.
{"material": "amorphous Al₀.₉Mg₀.₁O₁.₄₅ on GaN", "family": "amorphous insulators on GaN and silicon carbide", "design": {"channel": "GaN", "host": "Al", "guest": "Mg", "share": 0.1, "nitrogen": 0}, "what": "one periodic stack of amorphous Al₀.₉Mg₀.₁O₁.₄₅ and GaN(0001), with two interfaces", "formula": "Al48Ga120Mg5H18N120O86", "method": "Quenched from the melt with the learned potential PET-MAD, and partly relaxed in r²SCAN with the channel's inner planes held. The barriers use this stack's line-up, HSE06 edges for the channel, and dielectric-dependent PBE0 edges for the vibrating glass. The channel is two mirrored halves, whose backs are capped with hydrogen and face each other across a gap.", "check_against_measurements": {"summary": "Barriers for holes were compared with 18 photoemission values from three groups, mostly of simple oxides on GaN. A change of insulator within one group's values was 0.63 eV off, against 1.03 eV for predicting no change, but among the metal oxides alone it was hardly better than predicting no change. Barriers for electrons failed the same check (1.6 eV off, no better than no change), and oxynitrides, the interface's own dipole and the other properties are unchecked.", "properties": {"barrier for holes": {"bar": "missed, with an error in a change of 0.63 eV, where 0.5 was allowed and predicting no change gives 1.03", "least_change_taken_as_resolved": "0.65 eV"}}, "failed": {"barrier for electrons": "an error in a change of 1.63 eV, against a bar of 0.50 and 1.60 for predicting no change"}}, "known_limit": "Against 12 measured cases on GaN and SiC, ten of this method's conduction edges were within about 0.8 eV, as often high as low. MgO's was about 3 eV too low, and that of an oxide of Al and Ti 1.5 eV too high. So a change in the barrier for electrons between insulators was no better than predicting none.", "caveats": ["By our own rule, a cell is partly crystallised if its cations' strongest Bragg peak is over half a perfect crystal's. Glassy ones have 0.15 to 0.4 of it, and some lie between.", "The hybrid's gaps of these glasses can miss those of real films by about 2 eV either way. Silica's is 9.9 eV against a measured 8.9 (Afanas'ev and Stesmans, 2000), and MgO's barriers on GaN are 2.3 eV for holes and 0.1 for electrons, against a measured 1.2 and 2.8 (Supardan and colleagues, 2019)."], "against_photoemission": "This very pair wasn't compared. In the check's Al₂O₃ on GaN, the insulator's conduction edge over the channel's valence edge is 0.13 eV above the median of 3 series of measurements (whose values span 0.8 eV), and the barrier for holes is within 0.1 eV of the median of 2 series of measurements (whose values span 0.8 eV). This design may miss by another amount.", "quench_ps": 13.8, "partly_crystallised": false, "strongest_bragg_peak_of_the_cations": 0.279, "barriers_ev": {"electrons": 2.559, "holes": 1.37}, "r2scan_gap_at_one_k_point_ev": 1.703, "largest_force_left_ev_angstrom": 0.059, "structure_from_learned_potential": {"lattice_angstrom": [[9.567, 5.524, 0.0], [-9.567, 5.524, 0.0], [0.0, 0.0, 46.029]], "sites_fractional": [["Ga", 0.0035, 0.5, 0.608], ["Ga", 0.17, 0.8327, 0.6115], ["Ga", 0.0053, 0.9987, 0.6111], ["Ga", 0.1625, 0.3292, 0.6093], ["Ga", 0.336, 0.6676, 0.6059], ["Ga", 0.3368, 0.1715, 0.6111], ["Ga", 0.5028, 0.4994, 0.6072], ["Ga", 0.6675, 0.8318, 0.6107], ["Ga", 0.5093, 0.0029, 0.6127], ["Ga", 0.6698, 0.341, 0.6069], ["Ga", 0.8391, 0.6709, 0.6084], ["Ga", 0.8331, 0.1745, 0.6097], ["N", 0.1694, 0.6687, 0.5946], ["N", 0.3396, 0.0016, 0.5988], ["N", 0.1672, 0.1661, 0.5953], ["N", 0.3322, 0.496, 0.5956], ["N", 0.5049, 0.8379, 0.5958], ["N", 0.5011, 0.3342, 0.5943], ["N", 0.6704, 0.6704, 0.5947], ["N", 0.8351, 0.0029, 0.5989], ["N", 0.6655, 0.1694, 0.5954], ["N", 0.8392, 0.5036, 0.5948], ["N", 0.0062, 0.8352, 0.5955], ["N", 0.0005, 0.3327, 0.5943], ["Ga", 0.1664, 0.6674, 0.5527], ["Ga", 0.3345, 0.0002, 0.5547], ["Ga", 0.1667, 0.1664, 0.5534], ["Ga", 0.3326, 0.4984, 0.5528], ["Ga", 0.5016, 0.8353, 0.5532], ["Ga", 0.4993, 0.3327, 0.5525], ["Ga", 0.6675, 0.6678, 0.5528], ["Ga", 0.8342, 0.0005, 0.5544], ["Ga", 0.666, 0.1663, 0.5531], ["Ga", 0.8344, 0.5007, 0.5526], ["Ga", 0.0014, 0.834, 0.5533], ["Ga", 0.0002, 0.3331, 0.5526], ["N", 0.0, 0.5, 0.5392], ["N", 0.1667, 0.8333, 0.5392], ["N", 0.0, 0.0, 0.5392], ["N", 0.1667, 0.3333, 0.5392], ["N", 0.3333, 0.6667, 0.5392], ["N", 0.3333, 0.1667, 0.5392], ["N", 0.5, 0.5, 0.5392], ["N", 0.6667, 0.8333, 0.5392], ["N", 0.5, 0.0, 0.5392], ["N", 0.6667, 0.3333, 0.5392], ["N", 0.8333, 0.6667, 0.5392], ["N", 0.8333, 0.1667, 0.5392], ["Ga", 0.0, 0.5, 0.4967], ["Ga", 0.1667, 0.8333, 0.4967], ["Ga", 0.0, 0.0, 0.4967], ["Ga", 0.1667, 0.3333, 0.4967], ["Ga", 0.3333, 0.6667, 0.4967], ["Ga", 0.3333, 0.1667, 0.4967], ["Ga", 0.5, 0.5, 0.4967], ["Ga", 0.6667, 0.8333, 0.4967], ["Ga", 0.5, 0.0, 0.4967], ["Ga", 0.6667, 0.3333, 0.4967], ["Ga", 0.8333, 0.6667, 0.4967], ["Ga", 0.8333, 0.1667, 0.4967], ["N", 0.1667, 0.6667, 0.4828], ["N", 0.3333, 1.0, 0.4828], ["N", 0.1667, 0.1667, 0.4828], ["N", 0.3333, 0.5, 0.4828], ["N", 0.5, 0.8333, 0.4828], ["N", 0.5, 0.3333, 0.4828], ["N", 0.6667, 0.6667, 0.4828], ["N", 0.8333, 1.0, 0.4828], ["N", 0.6667, 0.1667, 0.4828], ["N", 0.8333, 0.5, 0.4828], ["N", 0.0, 0.8333, 0.4828], ["N", 1.0, 0.3333, 0.4828], ["Ga", 0.1667, 0.6667, 0.4403], ["Ga", 0.3333, 1.0, 0.4403], ["Ga", 0.1667, 0.1667, 0.4403], ["Ga", 0.3333, 0.5, 0.4403], ["Ga", 0.5, 0.8333, 0.4403], ["Ga", 0.5, 0.3333, 0.4403], ["Ga", 0.6667, 0.6667, 0.4403], ["Ga", 0.8333, 1.0, 0.4403], ["Ga", 0.6667, 0.1667, 0.4403], ["Ga", 0.8333, 0.5, 0.4403], ["Ga", 0.0, 0.8333, 0.4403], ["Ga", 1.0, 0.3333, 0.4403], ["N", 0.0, 0.5, 0.4264], ["N", 0.1667, 0.8333, 0.4264], ["N", 0.0, 0.0, 0.4264], ["N", 0.1667, 0.3333, 0.4264], ["N", 0.3333, 0.6667, 0.4264], ["N", 0.3333, 0.1667, 0.4264], ["N", 0.5, 0.5, 0.4264], ["N", 0.6667, 0.8333, 0.4264], ["N", 0.5, 0.0, 0.4264], ["N", 0.6667, 0.3333, 0.4264], ["N", 0.8333, 0.6667, 0.4264], ["N", 0.8333, 0.1667, 0.4264], ["Ga", 0.0, 0.5, 0.3839], ["Ga", 0.1667, 0.8333, 0.3839], ["Ga", 0.0, 0.0, 0.3839], ["Ga", 0.1667, 0.3333, 0.3839], ["Ga", 0.3333, 0.6667, 0.3839], ["Ga", 0.3333, 0.1667, 0.3839], ["Ga", 0.5, 0.5, 0.3839], ["Ga", 0.6667, 0.8333, 0.3839], ["Ga", 0.5, 0.0, 0.3839], ["Ga", 0.6667, 0.3333, 0.3839], ["Ga", 0.8333, 0.6667, 0.3839], ["Ga", 0.8333, 0.1667, 0.3839], ["N", 0.1667, 0.6667, 0.37], ["N", 0.3333, 1.0, 0.37], ["N", 0.1667, 0.1667, 0.37], ["N", 0.3333, 0.5, 0.37], ["N", 0.5, 0.8333, 0.37], ["N", 0.5, 0.3333, 0.37], ["N", 0.6667, 0.6667, 0.37], ["N", 0.8333, 1.0, 0.37], ["N", 0.6667, 0.1667, 0.37], ["N", 0.8333, 0.5, 0.37], ["N", 0.0, 0.8333, 0.37], ["N", 1.0, 0.3333, 0.37], ["H", 0.3333, 1.0, 0.3478], ["H", 0.1667, 0.1667, 0.3478], ["H", 0.3333, 0.5, 0.3478], ["H", 0.5, 0.8333, 0.3478], ["H", 0.6667, 0.6667, 0.3478], ["H", 0.6667, 0.1667, 0.3478], ["H", 0.8333, 0.5, 0.3478], ["H", 0.0, 0.8333, 0.3478], ["H", 1.0, 0.3333, 0.3478], ["Ga", 0.9999, 0.4955, 0.0006], ["Ga", 0.1632, 0.8311, 0.0011], ["Ga", 0.9955, 0.9982, 0.003], ["Ga", 0.1589, 0.3264, 0.9983], ["Ga", 0.3288, 0.6651, 0.9987], ["Ga", 0.3319, 0.1662, 0.0026], ["Ga", 0.491, 0.4933, 0.9979], ["Ga", 0.6601, 0.8319, 0.9987], ["Ga", 0.4966, 0.9922, 0.0016], ["Ga", 0.6689, 0.3363, 0.9984], ["Ga", 0.829, 0.6642, 0.0022], ["Ga", 0.8312, 0.1619, 0.0023], ["N", 0.1625, 0.6654, 0.0139], ["N", 0.3304, 0.9979, 0.0146], ["N", 0.1641, 0.1651, 0.0146], ["N", 0.3254, 0.4936, 0.0123], ["N", 0.4951, 0.828, 0.0154], ["N", 0.5025, 0.3335, 0.0132], ["N", 0.6588, 0.6615, 0.0125], ["N", 0.8277, 0.9948, 0.015], ["N", 0.6637, 0.1667, 0.0125], ["N", 0.8325, 0.4982, 0.0139], ["N", 0.9966, 0.8312, 0.0147], ["N", 0.9983, 0.3278, 0.015], ["Ga", 0.1669, 0.6666, 0.0563], ["Ga", 0.333, 0.9994, 0.0569], ["Ga", 0.1664, 0.1675, 0.0569], ["Ga", 0.3321, 0.4992, 0.0554], ["Ga", 0.4994, 0.8321, 0.0568], ["Ga", 0.5015, 0.3345, 0.0562], ["Ga", 0.6647, 0.6662, 0.0557], ["Ga", 0.8317, 0.9987, 0.057], ["Ga", 0.6662, 0.1672, 0.0562], ["Ga", 0.8334, 0.4993, 0.0565], ["Ga", 0.0001, 0.833, 0.0571], ["Ga", 0.0008, 0.3328, 0.0568], ["N", 0.0, 0.5, 0.0703], ["N", 0.1667, 0.8333, 0.0703], ["N", 0.0, 0.0, 0.0703], ["N", 0.1667, 0.3333, 0.0703], ["N", 0.3333, 0.6667, 0.0703], ["N", 0.3333, 0.1667, 0.0703], ["N", 0.5, 0.5, 0.0703], ["N", 0.6667, 0.8333, 0.0703], ["N", 0.5, 0.0, 0.0703], ["N", 0.6667, 0.3333, 0.0703], ["N", 0.8333, 0.6667, 0.0703], ["N", 0.8333, 0.1667, 0.0703], ["Ga", 0.0, 0.5, 0.1128], ["Ga", 0.1667, 0.8333, 0.1128], ["Ga", 0.0, 0.0, 0.1128], ["Ga", 0.1667, 0.3333, 0.1128], ["Ga", 0.3333, 0.6667, 0.1128], ["Ga", 0.3333, 0.1667, 0.1128], ["Ga", 0.5, 0.5, 0.1128], ["Ga", 0.6667, 0.8333, 0.1128], ["Ga", 0.5, 0.0, 0.1128], ["Ga", 0.6667, 0.3333, 0.1128], ["Ga", 0.8333, 0.6667, 0.1128], ["Ga", 0.8333, 0.1667, 0.1128], ["N", 0.1667, 0.6667, 0.1268], ["N", 0.3333, 1.0, 0.1268], ["N", 0.1667, 0.1667, 0.1268], ["N", 0.3333, 0.5, 0.1268], ["N", 0.5, 0.8333, 0.1268], ["N", 0.5, 0.3333, 0.1268], ["N", 0.6667, 0.6667, 0.1268], ["N", 0.8333, 1.0, 0.1268], ["N", 0.6667, 0.1667, 0.1268], ["N", 0.8333, 0.5, 0.1268], ["N", 0.0, 0.8333, 0.1268], ["N", 1.0, 0.3333, 0.1268], ["Ga", 0.1667, 0.6667, 0.1693], ["Ga", 0.3333, 1.0, 0.1693], ["Ga", 0.1667, 0.1667, 0.1693], ["Ga", 0.3333, 0.5, 0.1693], ["Ga", 0.5, 0.8333, 0.1693], ["Ga", 0.5, 0.3333, 0.1693], ["Ga", 0.6667, 0.6667, 0.1693], ["Ga", 0.8333, 1.0, 0.1693], ["Ga", 0.6667, 0.1667, 0.1693], ["Ga", 0.8333, 0.5, 0.1693], ["Ga", 0.0, 0.8333, 0.1693], ["Ga", 1.0, 0.3333, 0.1693], ["N", 0.0, 0.5, 0.1832], ["N", 0.1667, 0.8333, 0.1832], ["N", 0.0, 0.0, 0.1832], ["N", 0.1667, 0.3333, 0.1832], ["N", 0.3333, 0.6667, 0.1832], ["N", 0.3333, 0.1667, 0.1832], ["N", 0.5, 0.5, 0.1832], ["N", 0.6667, 0.8333, 0.1832], ["N", 0.5, 0.0, 0.1832], ["N", 0.6667, 0.3333, 0.1832], ["N", 0.8333, 0.6667, 0.1832], ["N", 0.8333, 0.1667, 0.1832], ["Ga", 0.0, 0.5, 0.2257], ["Ga", 0.1667, 0.8333, 0.2257], ["Ga", 0.0, 0.0, 0.2257], ["Ga", 0.1667, 0.3333, 0.2257], ["Ga", 0.3333, 0.6667, 0.2257], ["Ga", 0.3333, 0.1667, 0.2257], ["Ga", 0.5, 0.5, 0.2257], ["Ga", 0.6667, 0.8333, 0.2257], ["Ga", 0.5, 0.0, 0.2257], ["Ga", 0.6667, 0.3333, 0.2257], ["Ga", 0.8333, 0.6667, 0.2257], ["Ga", 0.8333, 0.1667, 0.2257], ["N", 0.1667, 0.6667, 0.2396], ["N", 0.3333, 1.0, 0.2396], ["N", 0.1667, 0.1667, 0.2396], ["N", 0.3333, 0.5, 0.2396], ["N", 0.5, 0.8333, 0.2396], ["N", 0.5, 0.3333, 0.2396], ["N", 0.6667, 0.6667, 0.2396], ["N", 0.8333, 1.0, 0.2396], ["N", 0.6667, 0.1667, 0.2396], ["N", 0.8333, 0.5, 0.2396], ["N", 0.0, 0.8333, 0.2396], ["N", 1.0, 0.3333, 0.2396], ["H", 0.3333, 1.0, 0.2618], ["H", 0.1667, 0.1667, 0.2618], ["H", 0.3333, 0.5, 0.2618], ["H", 0.5, 0.8333, 0.2618], ["H", 0.6667, 0.6667, 0.2618], ["H", 0.6667, 0.1667, 0.2618], ["H", 0.8333, 0.5, 0.2618], ["H", 0.0, 0.8333, 0.2618], ["H", 1.0, 0.3333, 0.2618], ["O", 0.659, 0.017, 0.869], ["O", 0.4419, 0.1368, 0.7425], ["O", 0.6086, 0.528, 0.8467], ["O", 0.6676, 0.4276, 0.7508], ["Al", 0.2931, 0.0604, 0.8855], ["O", 0.954, 0.1387, 0.7404], ["Al", 0.6679, 0.2205, 0.6644], ["O", 0.9994, 0.4548, 0.963], ["O", 0.3443, 0.2151, 0.8638], ["O", 0.2041, 0.8925, 0.7671], ["O", 0.6245, 0.0851, 0.8097], ["O", 0.818, 0.4933, 0.8073], ["Al", 0.3585, 0.6745, 0.8961], ["Al", 0.7247, 0.6377, 0.8747], ["O", 0.3532, 0.3881, 0.9091], ["Al", 0.8246, 0.4961, 0.7674], ["O", 0.6637, 0.3631, 0.6475], ["Al", 0.1221, 0.9413, 0.8367], ["O", 0.1879, 0.1347, 0.909], ["O", 0.3406, 0.663, 0.6464], ["O", 0.7165, 0.367, 0.9556], ["O", 0.4628, 0.9676, 0.9621], ["O", 0.1583, 0.8689, 0.9599], ["Mg", 0.5339, 0.0456, 0.724], ["Al", 0.5042, 0.5278, 0.9247], ["O", 0.4528, 0.6392, 0.7476], ["O", 0.1597, 0.8992, 0.8712], ["Al", 0.2868, 0.2655, 0.9398], ["O", 0.0637, 0.2313, 0.8016], ["O", 0.9664, 0.6496, 0.7046], ["Al", 0.5646, 0.6109, 0.8184], ["Al", 0.8224, 0.1634, 0.8915], ["O", 0.7667, 0.8202, 0.8742], ["O", 0.931, 0.4347, 0.7509], ["Al", 0.0327, 0.8218, 0.7774], ["Al", 0.4838, 0.8127, 0.9443], ["O", 0.6962, 0.7273, 0.7331], ["O", 0.0449, 0.5524, 0.8505], ["O", 0.5528, 0.7587, 0.8333], ["O", 0.9215, 0.3194, 0.9138], ["O", 0.0446, 0.9924, 0.6498], ["O", 0.907, 0.678, 0.7582], ["O", 0.6599, 0.29, 0.8509], ["O", 0.9076, 0.0734, 0.9074], ["O", 0.945, 0.5788, 0.9186], ["Al", 0.4787, 0.6455, 0.6619], ["Al", 0.2998, 0.5824, 0.7249], ["O", 0.0273, 0.7834, 0.8159], ["O", 0.5767, 0.0356, 0.6531], ["Al", 0.2919, 0.7949, 0.7691], ["O", 0.3886, 0.0563, 0.9149], ["O", 0.4395, 0.3713, 0.7212], ["O", 0.6995, 0.9176, 0.7707], ["O", 0.1132, 0.2859, 0.6495], ["Al", 0.9433, 0.9518, 0.8878], ["Mg", 0.3268, 0.1023, 0.7754], ["Al", 0.5141, 0.0225, 0.8938], ["O", 0.5308, 0.5291, 0.6471], ["O", 0.0451, 0.4962, 0.647], ["O", 0.4308, 0.5887, 0.6966], ["O", 0.6729, 0.1416, 0.9135], ["Al", 0.2579, 0.2816, 0.727], ["Al", 0.3711, 0.6715, 0.8238], ["O", 0.7144, 0.1539, 0.7484], ["O", 0.3307, 0.2062, 0.6491], ["Al", 0.9908, 0.8433, 0.948], ["Al", 0.593, 0.8111, 0.7409], ["Al", 0.6936, 0.8951, 0.8502], ["Al", 0.1381, 0.4839, 0.8658], ["Al", 0.6532, 0.4078, 0.8266], ["O", 0.878, 0.2189, 0.8541], ["O", 0.3863, 0.5287, 0.8087], ["O", 0.9667, 0.8405, 0.9111], ["Al", 0.0431, 0.5589, 0.7212], ["O", 0.6282, 0.8104, 0.6515], ["O", 0.8272, 0.2415, 0.6474], ["O", 0.4561, 0.4432, 0.9587], ["O", 0.6709, 0.5559, 0.9114], ["O", 0.1779, 0.5525, 0.9037], ["Al", 0.6679, 0.9553, 0.6748], ["O", 0.3296, 0.1564, 0.9621], ["O", 0.7203, 0.7003, 0.8008], ["O", 0.0378, 0.0379, 0.8545], ["O", 0.8408, 0.1596, 0.9616], ["O", 0.3169, 0.6179, 0.8599], ["O", 0.1603, 0.79, 0.651], ["Al", 0.0433, 0.125, 0.7711], ["Al", 0.7968, 0.8745, 0.7934], ["Al", 0.5459, 0.5628, 0.7215], ["O", 0.684, 0.5569, 0.6989], ["O", 0.4346, 0.0486, 0.8628], ["O", 0.471, 0.9042, 0.7583], ["Al", 0.99, 0.3319, 0.6659], ["O", 0.4996, 0.2939, 0.8088], ["O", 0.9751, 0.9846, 0.962], ["Al", 0.9679, 0.126, 0.9444], ["O", 0.1375, 0.3211, 0.8621], ["Mg", 0.0295, 0.7205, 0.8887], ["O", 0.8342, 0.665, 0.648], ["O", 0.4308, 0.8489, 0.9081], ["Al", 0.9491, 0.6122, 0.8318], ["O", 0.1883, 0.5925, 0.6962], ["O", 0.8441, 0.0601, 0.6834], ["O", 0.9444, 0.8762, 0.7075], ["O", 0.9557, 0.3526, 0.702], ["O", 0.2906, 0.7367, 0.8041], ["O", 0.8252, 0.9901, 0.8242], ["O", 0.4907, 0.6701, 0.9157], ["Al", 0.4262, 0.165, 0.8361], ["Al", 0.1855, 0.6506, 0.6618], ["Al", 0.8827, 0.2625, 0.7351], ["O", 0.2679, 0.0533, 0.8169], ["Al", 0.3337, 0.0047, 0.9497], ["O", 0.64, 0.846, 0.9604], ["Al", 0.6299, 0.0304, 0.7757], ["O", 0.2215, 0.1984, 0.762], ["O", 0.8733, 0.6429, 0.8625], ["O", 0.2162, 0.4077, 0.739], ["Al", 0.2455, 0.2734, 0.8813], ["Al", 0.9554, 0.0403, 0.7072], ["O", 0.6178, 0.226, 0.6995], ["O", 0.1434, 0.1647, 0.6999], ["Mg", 0.2528, 0.3939, 0.7816], ["O", 0.9725, 0.9466, 0.7802], ["Al", 0.6807, 0.5233, 0.6623], ["Al", 0.8411, 0.6987, 0.7213], ["Al", 0.7892, 0.5373, 0.9362], ["Al", 0.0363, 0.4913, 0.9271], ["Al", 0.701, 0.1632, 0.8412], ["Al", 0.9917, 0.1635, 0.8363], ["O", 0.3297, 0.6793, 0.9599], ["O", 0.8521, 0.679, 0.9616], ["O", 0.1387, 0.2669, 0.9572], ["O", 0.2021, 0.6506, 0.7457], ["Al", 0.1683, 0.1629, 0.662], ["Mg", 0.0037, 0.8038, 0.6721], ["Al", 0.5539, 0.2982, 0.7276], ["Al", 0.7833, 0.259, 0.9409], ["O", 0.5806, 0.8997, 0.7082]]}, "structure_after_r2scan": {"lattice_angstrom": [[9.567, 5.524, 0.0], [-9.567, 5.524, 0.0], [0.0, 0.0, 46.029]], "sites_fractional": [["Ga", 0.0037, 0.5014, 0.6081], ["Ga", 0.17, 0.8341, 0.6115], ["Ga", 0.0054, 0.9998, 0.611], ["Ga", 0.1622, 0.3303, 0.6094], ["Ga", 0.3359, 0.6692, 0.6062], ["Ga", 0.3361, 0.1732, 0.6111], ["Ga", 0.5024, 0.5008, 0.6075], ["Ga", 0.6676, 0.8333, 0.6108], ["Ga", 0.5097, 0.0048, 0.6127], ["Ga", 0.6695, 0.3421, 0.6071], ["Ga", 0.8389, 0.6719, 0.6085], ["Ga", 0.8335, 0.1765, 0.61], ["N", 0.1696, 0.67, 0.5946], ["N", 0.3397, 0.0033, 0.5988], ["N", 0.1668, 0.1675, 0.5951], ["N", 0.3321, 0.4976, 0.5957], ["N", 0.505, 0.8393, 0.5958], ["N", 0.5011, 0.3359, 0.5943], ["N", 0.6703, 0.6717, 0.5948], ["N", 0.8352, 0.0045, 0.5989], ["N", 0.666, 0.1711, 0.5954], ["N", 0.8392, 0.5046, 0.5948], ["N", 0.0061, 0.8362, 0.5955], ["N", 0.0007, 0.3342, 0.5943], ["Ga", 0.1665, 0.6676, 0.5528], ["Ga", 0.3346, 0.0004, 0.5549], ["Ga", 0.1667, 0.1666, 0.5534], ["Ga", 0.3325, 0.4985, 0.553], ["Ga", 0.5016, 0.8356, 0.5534], ["Ga", 0.4993, 0.3329, 0.5526], ["Ga", 0.6676, 0.668, 0.5529], ["Ga", 0.8341, 0.0007, 0.5545], ["Ga", 0.666, 0.1666, 0.5532], ["Ga", 0.8344, 0.5009, 0.5528], ["Ga", 0.0014, 0.8341, 0.5535], ["Ga", 0.0002, 0.3332, 0.5527], ["N", 0.0, 0.5, 0.5392], ["N", 0.1667, 0.8333, 0.5392], ["N", 0.0, 0.0, 0.5392], ["N", 0.1667, 0.3333, 0.5392], ["N", 0.3333, 0.6667, 0.5392], ["N", 0.3333, 0.1667, 0.5392], ["N", 0.5, 0.5, 0.5392], ["N", 0.6667, 0.8333, 0.5392], ["N", 0.5, 0.0, 0.5392], ["N", 0.6667, 0.3333, 0.5392], ["N", 0.8333, 0.6667, 0.5392], ["N", 0.8333, 0.1667, 0.5392], ["Ga", 0.0, 0.5, 0.4967], ["Ga", 0.1667, 0.8333, 0.4967], ["Ga", 0.0, 0.0, 0.4967], ["Ga", 0.1667, 0.3333, 0.4967], ["Ga", 0.3333, 0.6667, 0.4967], ["Ga", 0.3333, 0.1667, 0.4967], ["Ga", 0.5, 0.5, 0.4967], ["Ga", 0.6667, 0.8333, 0.4967], ["Ga", 0.5, 0.0, 0.4967], ["Ga", 0.6667, 0.3333, 0.4967], ["Ga", 0.8333, 0.6667, 0.4967], ["Ga", 0.8333, 0.1667, 0.4967], ["N", 0.1667, 0.6667, 0.4828], ["N", 0.3333, 1.0, 0.4828], ["N", 0.1667, 0.1667, 0.4828], ["N", 0.3333, 0.5, 0.4828], ["N", 0.5, 0.8333, 0.4828], ["N", 0.5, 0.3333, 0.4828], ["N", 0.6667, 0.6667, 0.4828], ["N", 0.8333, 1.0, 0.4828], ["N", 0.6667, 0.1667, 0.4828], ["N", 0.8333, 0.5, 0.4828], ["N", 0.0, 0.8333, 0.4828], ["N", 1.0, 0.3333, 0.4828], ["Ga", 0.1667, 0.6667, 0.4403], ["Ga", 0.3333, 1.0, 0.4403], ["Ga", 0.1667, 0.1667, 0.4403], ["Ga", 0.3333, 0.5, 0.4403], ["Ga", 0.5, 0.8333, 0.4403], ["Ga", 0.5, 0.3333, 0.4403], ["Ga", 0.6667, 0.6667, 0.4403], ["Ga", 0.8333, 1.0, 0.4403], ["Ga", 0.6667, 0.1667, 0.4403], ["Ga", 0.8333, 0.5, 0.4403], ["Ga", 0.0, 0.8333, 0.4403], ["Ga", 1.0, 0.3333, 0.4403], ["N", 0.0, 0.5, 0.4264], ["N", 0.1667, 0.8333, 0.4264], ["N", 0.0, 0.0, 0.4264], ["N", 0.1667, 0.3333, 0.4264], ["N", 0.3333, 0.6667, 0.4264], ["N", 0.3333, 0.1667, 0.4264], ["N", 0.5, 0.5, 0.4264], ["N", 0.6667, 0.8333, 0.4264], ["N", 0.5, 0.0, 0.4264], ["N", 0.6667, 0.3333, 0.4264], ["N", 0.8333, 0.6667, 0.4264], ["N", 0.8333, 0.1667, 0.4264], ["Ga", 0.0, 0.5, 0.3839], ["Ga", 0.1667, 0.8333, 0.3839], ["Ga", 0.0, 0.0, 0.3839], ["Ga", 0.1667, 0.3333, 0.3839], ["Ga", 0.3333, 0.6667, 0.3839], ["Ga", 0.3333, 0.1667, 0.3839], ["Ga", 0.5, 0.5, 0.3839], ["Ga", 0.6667, 0.8333, 0.3839], ["Ga", 0.5, 0.0, 0.3839], ["Ga", 0.6667, 0.3333, 0.3839], ["Ga", 0.8333, 0.6667, 0.3839], ["Ga", 0.8333, 0.1667, 0.3839], ["N", 0.1667, 0.6667, 0.37], ["N", 0.3333, 1.0, 0.37], ["N", 0.1667, 0.1667, 0.37], ["N", 0.3333, 0.5, 0.37], ["N", 0.5, 0.8333, 0.37], ["N", 0.5, 0.3333, 0.37], ["N", 0.6667, 0.6667, 0.37], ["N", 0.8333, 1.0, 0.37], ["N", 0.6667, 0.1667, 0.37], ["N", 0.8333, 0.5, 0.37], ["N", 0.0, 0.8333, 0.37], ["N", 1.0, 0.3333, 0.37], ["H", 0.3333, 1.0, 0.3478], ["H", 0.1667, 0.1667, 0.3478], ["H", 0.3333, 0.5, 0.3478], ["H", 0.5, 0.8333, 0.3478], ["H", 0.6667, 0.6667, 0.3478], ["H", 0.6667, 0.1667, 0.3478], ["H", 0.8333, 0.5, 0.3478], ["H", 0.0, 0.8333, 0.3478], ["H", 1.0, 0.3333, 0.3478], ["Ga", 0.0019, 0.4965, 0.0005], ["Ga", 0.1639, 0.8315, 0.0009], ["Ga", 0.9963, 0.9986, 0.0029], ["Ga", 0.1595, 0.3272, 0.998], ["Ga", 0.3301, 0.6657, 0.9985], ["Ga", 0.333, 0.1669, 0.0023], ["Ga", 0.4923, 0.4943, 0.998], ["Ga", 0.661, 0.8329, 0.9983], ["Ga", 0.4967, 0.9922, 0.0013], ["Ga", 0.6701, 0.3369, 0.9983], ["Ga", 0.8297, 0.6642, 0.002], ["Ga", 0.8321, 0.1627, 0.0022], ["N", 0.1642, 0.6666, 0.0139], ["N", 0.3308, 0.9982, 0.0145], ["N", 0.1652, 0.1656, 0.0145], ["N", 0.3263, 0.4941, 0.0123], ["N", 0.4963, 0.8289, 0.0154], ["N", 0.5035, 0.3338, 0.0133], ["N", 0.6601, 0.6625, 0.0125], ["N", 0.8287, 0.9954, 0.015], ["N", 0.6642, 0.167, 0.0125], ["N", 0.8337, 0.4986, 0.0138], ["N", 0.9974, 0.8315, 0.0146], ["N", 0.9992, 0.3282, 0.015], ["Ga", 0.167, 0.6668, 0.0562], ["Ga", 0.333, 0.9995, 0.0567], ["Ga", 0.1665, 0.1676, 0.0567], ["Ga", 0.332, 0.4992, 0.0553], ["Ga", 0.4995, 0.8322, 0.0566], ["Ga", 0.5016, 0.3345, 0.0561], ["Ga", 0.6647, 0.6663, 0.0556], ["Ga", 0.8317, 0.9987, 0.0569], ["Ga", 0.6661, 0.1671, 0.056], ["Ga", 0.8335, 0.4994, 0.0564], ["Ga", 0.0001, 0.8331, 0.057], ["Ga", 0.001, 0.3329, 0.0567], ["N", 0.0, 0.5, 0.0703], ["N", 0.1667, 0.8333, 0.0703], ["N", 0.0, 0.0, 0.0703], ["N", 0.1667, 0.3333, 0.0703], ["N", 0.3333, 0.6667, 0.0703], ["N", 0.3333, 0.1667, 0.0703], ["N", 0.5, 0.5, 0.0703], ["N", 0.6667, 0.8333, 0.0703], ["N", 0.5, 0.0, 0.0703], ["N", 0.6667, 0.3333, 0.0703], ["N", 0.8333, 0.6667, 0.0703], ["N", 0.8333, 0.1667, 0.0703], ["Ga", 0.0, 0.5, 0.1128], ["Ga", 0.1667, 0.8333, 0.1128], ["Ga", 0.0, 0.0, 0.1128], ["Ga", 0.1667, 0.3333, 0.1128], ["Ga", 0.3333, 0.6667, 0.1128], ["Ga", 0.3333, 0.1667, 0.1128], ["Ga", 0.5, 0.5, 0.1128], ["Ga", 0.6667, 0.8333, 0.1128], ["Ga", 0.5, 0.0, 0.1128], ["Ga", 0.6667, 0.3333, 0.1128], ["Ga", 0.8333, 0.6667, 0.1128], ["Ga", 0.8333, 0.1667, 0.1128], ["N", 0.1667, 0.6667, 0.1268], ["N", 0.3333, 1.0, 0.1268], ["N", 0.1667, 0.1667, 0.1268], ["N", 0.3333, 0.5, 0.1268], ["N", 0.5, 0.8333, 0.1268], ["N", 0.5, 0.3333, 0.1268], ["N", 0.6667, 0.6667, 0.1268], ["N", 0.8333, 1.0, 0.1268], ["N", 0.6667, 0.1667, 0.1268], ["N", 0.8333, 0.5, 0.1268], ["N", 0.0, 0.8333, 0.1268], ["N", 1.0, 0.3333, 0.1268], ["Ga", 0.1667, 0.6667, 0.1693], ["Ga", 0.3333, 1.0, 0.1693], ["Ga", 0.1667, 0.1667, 0.1693], ["Ga", 0.3333, 0.5, 0.1693], ["Ga", 0.5, 0.8333, 0.1693], ["Ga", 0.5, 0.3333, 0.1693], ["Ga", 0.6667, 0.6667, 0.1693], ["Ga", 0.8333, 1.0, 0.1693], ["Ga", 0.6667, 0.1667, 0.1693], ["Ga", 0.8333, 0.5, 0.1693], ["Ga", 0.0, 0.8333, 0.1693], ["Ga", 1.0, 0.3333, 0.1693], ["N", 0.0, 0.5, 0.1832], ["N", 0.1667, 0.8333, 0.1832], ["N", 0.0, 0.0, 0.1832], ["N", 0.1667, 0.3333, 0.1832], ["N", 0.3333, 0.6667, 0.1832], ["N", 0.3333, 0.1667, 0.1832], ["N", 0.5, 0.5, 0.1832], ["N", 0.6667, 0.8333, 0.1832], ["N", 0.5, 0.0, 0.1832], ["N", 0.6667, 0.3333, 0.1832], ["N", 0.8333, 0.6667, 0.1832], ["N", 0.8333, 0.1667, 0.1832], ["Ga", 0.0, 0.5, 0.2257], ["Ga", 0.1667, 0.8333, 0.2257], ["Ga", 0.0, 0.0, 0.2257], ["Ga", 0.1667, 0.3333, 0.2257], ["Ga", 0.3333, 0.6667, 0.2257], ["Ga", 0.3333, 0.1667, 0.2257], ["Ga", 0.5, 0.5, 0.2257], ["Ga", 0.6667, 0.8333, 0.2257], ["Ga", 0.5, 0.0, 0.2257], ["Ga", 0.6667, 0.3333, 0.2257], ["Ga", 0.8333, 0.6667, 0.2257], ["Ga", 0.8333, 0.1667, 0.2257], ["N", 0.1667, 0.6667, 0.2396], ["N", 0.3333, 1.0, 0.2396], ["N", 0.1667, 0.1667, 0.2396], ["N", 0.3333, 0.5, 0.2396], ["N", 0.5, 0.8333, 0.2396], ["N", 0.5, 0.3333, 0.2396], ["N", 0.6667, 0.6667, 0.2396], ["N", 0.8333, 1.0, 0.2396], ["N", 0.6667, 0.1667, 0.2396], ["N", 0.8333, 0.5, 0.2396], ["N", 0.0, 0.8333, 0.2396], ["N", 1.0, 0.3333, 0.2396], ["H", 0.3333, 1.0, 0.2618], ["H", 0.1667, 0.1667, 0.2618], ["H", 0.3333, 0.5, 0.2618], ["H", 0.5, 0.8333, 0.2618], ["H", 0.6667, 0.6667, 0.2618], ["H", 0.6667, 0.1667, 0.2618], ["H", 0.8333, 0.5, 0.2618], ["H", 0.0, 0.8333, 0.2618], ["H", 1.0, 0.3333, 0.2618], ["O", 0.6559, 0.0165, 0.8688], ["O", 0.4374, 0.1394, 0.7415], ["O", 0.6083, 0.5274, 0.8469], ["O", 0.6647, 0.4301, 0.7509], ["Al", 0.2908, 0.0611, 0.8854], ["O", 0.9538, 0.1421, 0.7406], ["Al", 0.6702, 0.2247, 0.6648], ["O", 0.0077, 0.4597, 0.9631], ["O", 0.336, 0.2125, 0.8633], ["O", 0.2002, 0.8907, 0.7665], ["O", 0.6306, 0.0923, 0.81], ["O", 0.8154, 0.494, 0.8073], ["Al", 0.3563, 0.6734, 0.8959], ["Al", 0.7246, 0.6376, 0.8745], ["O", 0.3552, 0.3882, 0.9093], ["Al", 0.8211, 0.4976, 0.7676], ["O", 0.6627, 0.3651, 0.6474], ["Al", 0.1149, 0.9377, 0.8367], ["O", 0.1888, 0.1357, 0.9094], ["O", 0.3414, 0.6666, 0.6465], ["O", 0.7179, 0.3667, 0.9557], ["O", 0.4623, 0.9677, 0.962], ["O", 0.1576, 0.8689, 0.9599], ["Mg", 0.5336, 0.0501, 0.7244], ["Al", 0.5049, 0.5289, 0.9248], ["O", 0.4534, 0.6444, 0.7478], ["O", 0.1611, 0.8992, 0.8707], ["Al", 0.2869, 0.2647, 0.9397], ["O", 0.062, 0.2298, 0.802], ["O", 0.9666, 0.6522, 0.7043], ["Al", 0.563, 0.609, 0.8184], ["Al", 0.8198, 0.1609, 0.8916], ["O", 0.7625, 0.8186, 0.8744], ["O", 0.9306, 0.4392, 0.751], ["Al", 0.0298, 0.8213, 0.7775], ["Al", 0.4854, 0.8118, 0.9435], ["O", 0.6968, 0.7322, 0.7326], ["O", 0.0433, 0.548, 0.8492], ["O", 0.5511, 0.7577, 0.8332], ["O", 0.9175, 0.3172, 0.9142], ["O", 0.0455, 0.9943, 0.6497], ["O", 0.9051, 0.6791, 0.7579], ["O", 0.6859, 0.3056, 0.8536], ["O", 0.9054, 0.0716, 0.9077], ["O", 0.9447, 0.5784, 0.9186], ["Al", 0.4797, 0.6494, 0.6623], ["Al", 0.3005, 0.5859, 0.7252], ["O", 0.0247, 0.7813, 0.8157], ["O", 0.5789, 0.04, 0.653], ["Al", 0.2921, 0.7976, 0.7692], ["O", 0.386, 0.0538, 0.9144], ["O", 0.4382, 0.375, 0.7211], ["O", 0.6994, 0.921, 0.7705], ["O", 0.1115, 0.2872, 0.6495], ["Al", 0.9368, 0.948, 0.8879], ["Mg", 0.319, 0.0964, 0.7739], ["Al", 0.5124, 0.0219, 0.893], ["O", 0.5319, 0.5334, 0.6472], ["O", 0.0466, 0.4991, 0.6469], ["O", 0.4315, 0.5927, 0.6968], ["O", 0.6691, 0.1359, 0.9139], ["Al", 0.2569, 0.2844, 0.7271], ["Al", 0.3703, 0.6725, 0.8237], ["O", 0.7152, 0.1582, 0.7485], ["O", 0.3293, 0.2105, 0.6488], ["Al", 0.9897, 0.8428, 0.9478], ["Al", 0.5939, 0.8151, 0.7408], ["Al", 0.6908, 0.8947, 0.8501], ["Al", 0.1369, 0.4829, 0.8654], ["Al", 0.6563, 0.4047, 0.8286], ["O", 0.8787, 0.2135, 0.8547], ["O", 0.3844, 0.5287, 0.8088], ["O", 0.9669, 0.8407, 0.9111], ["Al", 0.0438, 0.5632, 0.7216], ["O", 0.6286, 0.8141, 0.6515], ["O", 0.8287, 0.2461, 0.6473], ["O", 0.4594, 0.4453, 0.9589], ["O", 0.6713, 0.5564, 0.9113], ["O", 0.1754, 0.5505, 0.9034], ["Al", 0.6677, 0.9582, 0.6752], ["O", 0.3315, 0.1569, 0.9619], ["O", 0.7159, 0.6991, 0.8], ["O", 0.0327, 0.0335, 0.855], ["O", 0.8416, 0.1602, 0.9618], ["O", 0.3152, 0.6178, 0.8598], ["O", 0.1609, 0.792, 0.6509], ["Al", 0.0412, 0.125, 0.7713], ["Al", 0.7935, 0.8733, 0.7932], ["Al", 0.5463, 0.5666, 0.7217], ["O", 0.6839, 0.5599, 0.699], ["O", 0.4373, 0.0567, 0.8622], ["O", 0.4707, 0.9114, 0.7588], ["Al", 0.9908, 0.3358, 0.6662], ["O", 0.5047, 0.2909, 0.8105], ["O", 0.9742, 0.9838, 0.9621], ["Al", 0.9679, 0.1256, 0.9443], ["O", 0.1375, 0.3214, 0.8624], ["Mg", 0.0307, 0.7215, 0.8889], ["O", 0.8343, 0.6663, 0.648], ["O", 0.4289, 0.8482, 0.9076], ["Al", 0.9476, 0.6106, 0.8317], ["O", 0.1878, 0.5935, 0.6963], ["O", 0.8437, 0.0616, 0.6836], ["O", 0.9451, 0.8798, 0.7076], ["O", 0.9545, 0.3541, 0.7022], ["O", 0.2912, 0.7402, 0.8042], ["O", 0.8231, 0.9869, 0.8241], ["O", 0.4891, 0.67, 0.9156], ["Al", 0.4109, 0.1593, 0.8351], ["Al", 0.1857, 0.653, 0.6622], ["Al", 0.8835, 0.2674, 0.7355], ["O", 0.2562, 0.0514, 0.8158], ["Al", 0.3334, 0.0041, 0.9493], ["O", 0.6414, 0.8472, 0.9602], ["Al", 0.6314, 0.0351, 0.776], ["O", 0.2189, 0.199, 0.7618], ["O", 0.8757, 0.6468, 0.8625], ["O", 0.2161, 0.4107, 0.739], ["Al", 0.2439, 0.2745, 0.8818], ["Al", 0.9544, 0.0429, 0.7077], ["O", 0.6189, 0.231, 0.6995], ["O", 0.1421, 0.167, 0.7001], ["Mg", 0.25, 0.3941, 0.7819], ["O", 0.9699, 0.9462, 0.78], ["Al", 0.6807, 0.5256, 0.6626], ["Al", 0.8413, 0.7015, 0.7213], ["Al", 0.7888, 0.5368, 0.936], ["Al", 0.0345, 0.4892, 0.9269], ["Al", 0.7043, 0.1684, 0.8416], ["Al", 0.9887, 0.1585, 0.8364], ["O", 0.3332, 0.6801, 0.96], ["O", 0.8514, 0.6782, 0.9615], ["O", 0.1388, 0.2657, 0.9573], ["O", 0.2027, 0.6541, 0.7457], ["Al", 0.167, 0.1647, 0.6623], ["Mg", 0.0044, 0.8063, 0.6725], ["Al", 0.5521, 0.3017, 0.7274], ["Al", 0.7781, 0.2535, 0.9407], ["O", 0.5791, 0.903, 0.7083]]}, "definitions": "The barrier for holes is the channel's valence edge less the insulator's, and that for electrons is the insulator's conduction edge less the channel's. By our own rule, the glass's valence edge passes over one filled level for every 20 anions, which in oxides usually puts it 0.2 to 0.7 eV under the highest, and with nitrogen can put it further. Its conduction edge passes over up to as many empty levels that are spread over fewer than ten atoms.", "run_times": ["r²SCAN and HSE06 on the channel's crystal (4 atoms): 11 s on 16 vCPUs (Intel Xeon).", "melt, quench and vibrations of the glass with PET-MAD, 6 runs (125 atoms): 3,907 to 4,171 s each on 4 vCPUs (AMD EPYC).", "r²SCAN relaxation of the glass in the DFT code, 6 runs (125 atoms): 93 to 195 s each on 16 vCPUs (AMD EPYC).", "levels of the glass in the DFT code, once with HSE06 and twice with dielectric-dependent PBE0, 6 runs (125 atoms): 194 to 330 s each on 16 vCPUs (AMD EPYC).", "melt and quench of the insulator on the channel with PET-MAD, 10 runs (307 atoms): 733 to 1,926 s each on 16 vCPUs (AMD EPYC, Intel Xeon).", "r²SCAN relaxation of the stack in the DFT code, 10 runs (397 atoms): 263 to 582 s each on 16 vCPUs (AMD EPYC, Intel Xeon)."]}